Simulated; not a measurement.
{"formula": "InAlCr2O6", "space_group": "R3", "property": "band gap and magnetic moments under pressure", "method": {"name": "r²SCAN+U (U = 1 eV on Cr), from cells of slightly less and more volume with the shape and atoms relaxed, at 0 K", "program": "dft", "known_error": "In our tests of r²SCAN on nine mostly stiff crystals without moments, the gap's dE/d ln V was on average 1.0 eV from the measured one and its dE/dP 7 meV per GPa, though a soft crystal's error per GPa can be many times that, and those tests say nothing of a magnet's slopes."}, "notes": ["The remaining notes are on the crystal's structure and ground state.", "In our tests on oxides, the gap in r²SCAN with a U missed measured ones by 0.5 eV on average, and was about as often too wide as too narrow.", "r²SCAN+U can choose the wrong magnetic order, or give one to a crystal that really has none."], "values": {"gap_slope_with_pressure_meV_per_GPa": 11.7, "gap_slope_with_log_volume_eV": -2.61, "least_direct_gap_slope_with_log_volume_eV": -2.64, "log_moment_slope_with_log_volume": 0.18, "hydrostatic_bulk_modulus_GPa": 222}, "structure": {"cell": {"a": 5.071, "c": 13.647}, "sites": [["In", "3a", 0, 0, 0], ["Al", "3a", 0, 0, 0.4881], ["Cr", "3a", 0, 0, 0.2864], ["Cr", "3a", 0, 0, 0.7921], ["O", "9b", 0.0179, 0.3449, 0.5491], ["O", "9b", 0.0269, 0.7285, 0.3906]], "relaxed_in": "r²SCAN+U (U = 1 eV on Cr)", "starting_structure": "a calculated one from the Alexandria database"}, "ground_state": {"method": "r²SCAN+U", "program": "dft", "energy_above_hull_meV_per_atom": 54, "band_gap_eV": 2.87, "magnetic_order": "ferromagnetic"}, "notes_on_the_results": {"notes": ["With 2% less and more volume (steps of 0.02 in ln V), and the shape and atoms relaxed, in the same magnetic order, the pressure changes by +4.63 and −4.25 GPa, which is a bulk modulus of 222 GPa. Each 1% of volume changes a by 0.30% and c by 0.41%.", "The r²SCAN+U gap changes by +52 meV when squeezed and by −52 meV when stretched, so dE/d ln V is −2.61 eV and dE/dP is 11.7 meV per GPa.", "The least direct gap changes by +52 meV when squeezed and by −53 meV when stretched, so its dE/d ln V is −2.64 eV and its dE/dP is 11.9 meV per GPa.", "The integral of the spin density's size, which is 0.63 μB per atom, changes by −0.35% when squeezed and by +0.38% when stretched, so d ln m/d ln V is 0.18. The net moment doesn't change."]}, "run_times": {"this_property": ["r²SCAN+U relaxation in a fixed cell, 5 runs (10 atoms, 432 k-points, spin-polarised): from 15 s (2 steps) to 25 s (4 steps) on 16 vCPUs (AMD EPYC), summing to 99 s.", "r²SCAN+U single point with band energies, 3 runs (10 atoms, 432 k-points, bands at 43 k-points, spin-polarised): 11 to 13 s each on 16 vCPUs (AMD EPYC), summing to 36 s.", "Together these used 36 vCPU-minutes."]}}